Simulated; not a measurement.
{"formula": "USi3", "space_group": "Pm-3m", "property": "relaxed structure and formation energy", "method": {"name": "r²SCAN", "program": "our DFT code", "known_error": "On compounds of Pa to Cm in our tests, with or without rVV10, it missed over 50 measured formation enthalpies by 0.07 to 0.08 eV per atom and 147 volumes by 2.2% on average."}, "notes": ["A learned potential took the relaxation's first steps, and DFT finished it. No distortion of lower symmetry was looked for, except any that an order of spins or orbitals brings, so the crystal may be unstable against one.", "The values with spin–orbit coupling rest on a further run, with no atom moved and the spins started along c. All the others leave it out. With Pa to Cm we haven't tested the coupling's effect on the formation energy against measurement, and it can differ much between functionals and between programs.", "The hull is built from a list of measured and predicted phases of these elements, in the same method. Most of those were relaxed by a learned potential and then loosely by DFT, which in a few left the potential's cell as it was.", "In our tests the cohesive energies of Th to Cm missed by up to 1 eV per atom.", "The states at the Fermi level are averaged over about 0.1 eV.", "The formation energy is relative to α-U and diamond Si.", "A partly filled 5f shell has several states in r²SCAN, and a calculation can end in one that is up to 0.1 eV per atom above the lowest, with another gap and another ranking of the magnetic orders. In our tests, r²SCAN's volumes for metals with moments on uranium ran from 4% too small to 7% too large.", "The moments on uranium are the spins alone, without the orbital moment, which opposes the spin and is usually as large or larger. The real moments on uranium, and their order, may be quite different, and in many such metals they vanish.", "Uranium has no stable isotope, so this crystal is radioactive.", "DFT can miss strong correlation in the 5f bands of uranium, so the real states at the Fermi level may be quite different."], "caution": "Some of these results are doubtful; see the notes after them.", "values": {"formation_energy_eV_per_atom": -0.307, "energy_above_hull_meV_per_atom": 13, "cohesive_energy_eV_per_atom": 5.17, "band_gap_eV": 0.0, "states_at_fermi_level_per_eV_per_atom": 0.46, "unenhanced_sommerfeld_coefficient_mJ_per_K2_per_mol_of_atoms": 1.07, "density_g_per_cm3": 8.2, "volume_Å3_per_atom": 16.31, "magnetic_order": "antiferromagnetic", "kind_of_order_is_decided_in_this_method": true, "net_moment_μB_per_formula_unit": 0.0, "formation_energy_with_spin_orbit_eV_per_atom": -0.335, "band_gap_with_spin_orbit_eV": 0.0, "states_at_fermi_level_with_spin_orbit_per_eV_per_atom": 0.72, "dimensions_of_bonding": 3, "is_polar": false, "nearest_neighbours_Å": {"U–Si": 2.85}, "neighbours": {"U": "12 Si at 2.85 Å [cuboctahedron]", "Si": "4 U at 2.85 Å and 8 Si at 2.85 Å [cuboctahedron]"}, "lowest_mixture_of_other_formulas": [{"formula": "USi2", "space_group": "P6/mmm", "share_of_atoms": 0.75, "formation_energy_eV_per_atom": -0.427, "structure_is_from": "the Materials Project"}, {"formula": "Si", "share_of_atoms": 0.25}], "energy_above_that_mixture_meV_per_atom": 13}, "measured": ["Measured at an unlisted temperature: a = 4.036 Å (Fiz.-Khim. Splavov Tugoplavkikh Soedin. Toriem Uranom, page 123, 1972; COD 1539619). The relaxed volume is 0.7% smaller.", "Measurements find no magnetic order (a Pauli paramagnet; quoted by Haga et al., Acta Physica Polonica B, 2003).", "The measured Sommerfeld coefficient is 14 mJ/K² per mole of formula units (quoted by Fujimori et al., arXiv:1709.06235, 2017).", "Measured: Sommerfeld coefficient 3.5 mJ/(K² mol of atoms).", "Measured: band gap 0 eV (cubic, metallic, no gap).", "Measured: density 8.15 g/cm³ (L12 type, X-ray).", "Measured: density 8.15 g/cm³ (cubic, theoretical density).", "Measured: formation enthalpy -31.2 kcal/mol (298 K).", "Measured: formation enthalpy -128.9 kJ/mol (tellurium reaction calorimetry).", "Measured: volume 16.36 Å³/atom (diffraction).", "Measured: volume 16.44 Å³/atom (diffraction)."], "structure": {"cell": {"a": 4.026}, "sites": [["U", "1a", 0, 0, 0], ["Si", "3c", 0, 0.5, 0.5]], "relaxed_in": "r²SCAN", "before_relaxation": {"source": "a measured one from the Crystallography Open Database", "space_group": "Pm-3m", "cell": {"a": 4.036}, "sites": [["U", "1a", 0, 0, 0], ["Si", "3c", 0, 0.5, 0.5]]}}, "repeats": [{"of": "relaxation and ground state", "report": ["VASP relaxed USi₃ again in r²SCAN, from our DFT code's structure and magnetic order, with VASP's own PAW files and energies of the elements. Our DFT code's values are in brackets.", "It has space group Pm-3m, with a = 4.025 Å (4.026 Å).", "Formation energy: −0.311 eV per atom (−0.307).", "Volume: 16.30 Å³ per atom (16.31).", "Gap: 0.00 eV (0.00).", "Largest site moment: 1.09 μB (1.07).", "In VASP, a first run didn't end in the state that it was started in. A second, with more careful steps, did and lay lower, so the first was set aside.", "The repeat ended in the magnetic order that it was started in.", "The repeat started only from the ground state's magnetic order, so it doesn't test which order is lowest."], "run_times": {"this_calculation": ["The learned potential PET-OMat, finite-difference Hessian to precondition DFT's relaxation, 2 runs (8 atoms): 8 to 12 s each on 4 vCPUs (Intel Xeon)."]}}], "notes_on_the_results": {"notes": ["Another structure of this formula, one built by analogy in space group P6_3/mmc, lies 49 meV per atom above the crystal.", "The relaxed crystal is itself among the listed phases, one from the Materials Project, and the Materials Project or the COD lists a sample in its space group.", "Only some starts reach its moments, and DFT often gives such a metal moments that the real one lacks, so this one's may not be real.", "In its magnetic order, a distortion strains the crystal by up to 0.7%, which is averaged out in the structure that is given.", "Spin–orbit coupling's change in the states at the Fermi level is so large that it may come from a sharp peak in the density of states, and is then unreliable.", "Spin–orbit coupling takes its largest spin moment from 1.10 to 0.72 μB."]}, "run_times": {"relaxation_and_ground_state": ["Our DFT code, r²SCAN single point, 12 runs: from 3 s (4 atoms, 500 k-points, light settings) to 39 s (8 atoms, 648 k-points, spin-polarised) on 4 vCPUs (AMD EPYC), summing to 2.6 min.", "Our DFT code, r²SCAN relaxation, 4 runs (4 atoms): from 10 s (9×9×9 k-mesh, 5 steps) to 38 s (686 k-points, spin-polarised, 4 steps) on 4 vCPUs (AMD EPYC), summing to 1.8 min.", "Our DFT code, r²SCAN relaxation (8 atoms, 294 k-points, spin-polarised, 5 steps): 29 s on 16 vCPUs (AMD EPYC).", "Our DFT code, r²SCAN single point with band energies (8 atoms, 648 k-points, bands at 160 k-points, spin-polarised): 20 s on 16 vCPUs (AMD EPYC).", "Our DFT code, r²SCAN single point with density of states (8 atoms, 144 k-points, 1,152-point k-mesh for the density of states, spin-polarised): 11 s on 16 vCPUs (AMD EPYC).", "Our DFT code, r²SCAN+SOC single point with density of states (8 atoms, 144 k-points, 1,152-point k-mesh for the density of states): 91 s on 16 vCPUs (AMD EPYC).", "Together these used 58 vCPU-minutes."]}}